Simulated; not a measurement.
{"formula": "HfBi4", "space_group": "P4/mcc", "property": "optical response and colour of a metal", "method": {"name": "r²SCAN+rVV10", "program": "dft", "known_error": "In our tests on 21 metals, its reflectance near 633 nm missed the measured one by 4 percentage points in the median, but by 19 to 28 in copper, TiN and AuAl₂, and in an earlier test by 38 in VN."}, "notes": ["The spectrum is that of independent particles, without local fields or spin–orbit coupling. The free electrons' damping isn't calculated, but taken as 0.1 eV. The transitions between bands are smeared by 0.1 eV, and their lifetimes, which would smooth peaks and dips, are left out.", "A reflectance is a flat surface's at normal incidence, and the colour is that of its mirror reflection in daylight. They and ε are means over polarisations. The film is free-standing and has that mean ε, and the sunlight is AM1.5G. The sphere is far smaller than the wavelength, and a value for a range is a mean over photon energy. The dip is the lowest clear local minimum from 390 to 750 nm, and its place is only rough.", "The lowest plasmon is taken as the first energy at which ε₁ rises through zero with an ε₂ under 2, or under 5 if that zero is sharp. The strongest peak of energy loss can lie far higher. Over 8 eV ε₁ often grazes zero, so the plasmon can be many eV wide, and another zero could have counted. Its energy hasn't been tested against measurement."], "structure": {"cell": {"a": 7.185, "c": 5.87}, "sites": [["Hf", "2a", 0, 0, 0.25], ["Bi", "8m", 0.1606, 0.3395, 0]], "relaxed_in": "r²SCAN+rVV10", "starting_structure": "a calculated one, made by putting other elements into a structure from the Materials Project or the Crystallography Open Database and relaxing it with the learned potential PET-OMat"}, "values": {"unscreened_plasma_energy_of_free_electrons_eV": 3.96, "least_unscreened_plasma_energy_over_polarisations_eV": 3.47, "polarisation_of_plasmon_and_onset": "along c", "lowest_plasmon_eV": 15.62, "interband_onset_eV": null, "reflectance_percent": {"450 nm": 57, "550 nm": 58, "633 nm": 61, "650 nm": 62}, "permittivity_at_633_nm": {"ε1": -4.3, "ε2": 26}, "dip_in_reflectance": {"wavelength_nm": 510, "reflectance_percent": 56}, "interband_ε2": {"0.5 eV": 84, "0.75 eV": 53, "1 eV": 36, "1.25 eV": 28, "1.5 eV": 27, "2 eV": 25, "3 eV": 19, "5 eV": 7.6}, "plasmonic_quality_−ε1/ε2_at_633_nm": 0.17, "colour_CIELAB": {"L*": 81, "a*": 2, "b*": 1, "C*": 3}, "sunlight_absorbed_by_an_opaque_piece_percent": 38, "daylight_through_a_10_nm_film_percent": 20, "width_of_hyperbolic_range_eV": 0.0, "absorption_of_a_small_sphere_in_water_um2_per_um3": {"400 to 700 nm": 12, "700 to 1350 nm": 4.3}, "mean_interband_ε2_from_800_to_2500_nm": 41}, "ground_state": {"method": "r²SCAN+rVV10", "program": "dft", "energy_above_hull_meV_per_atom": 118, "magnetic_order": "none"}, "notes_on_the_results": {"notes": ["The free electrons' plasma energy is 3.96 eV (3.5 across c and 4.8 along c). The plasmon is given for light polarised along c, where the crystal conducts best. With the transitions between bands, the lowest plasmon lies at 15.62 eV, where that polarisation's ε₁ rises through zero and ε₂, with the free electrons' part, is 0.46.", "For light polarised along c, the ε₂ of the transitions between bands is already over 1 at 0.3 eV, the lowest energy that is looked at, so no onset is given. A clear window, in which it stays under 1 just above the plasmon, is looked for only where the plasmon lies under 5 eV.", "At 633 nm, depending on the polarisation, it reflects 59% across c and 66% along c, a contrast of 7 points.", "The absorption of a small sphere of it in water has no strong, clear peak between 0.5 and 5 eV, but rises to 69 μm² per μm³ by 5 eV. The sphere's plasmon needs ε₁ near −3.5 and a small ε₂.", "From 0.91 eV to 1.90 eV, ε₁ is negative for one polarisation and positive for another, and that is the widest of several such stretches. But to count as hyperbolic it has to be larger in size than ε₂ in both, and no such range is 0.05 eV wide. Within that stretch it comes nearest at 1.60 eV, where ε is 6.7 + 28i across c and −11 + 27i along c."]}, "run_times": {"this_property": ["r²SCAN+rVV10 single point with independent-particle optics (10 atoms, 180 k-points, 45-point k-mesh for the optics, 180 bands, k·p interpolation between the k-points): 85 s on 4 vCPUs (Intel Xeon)."]}}